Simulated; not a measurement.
{"formula": "La2MoO6", "space_group": "I4_1/acd", "property": "Bader charges", "method": {"name": "r²SCAN, with Bader's analysis of the density", "program": "our DFT code", "known_error": "In our tests on over 100 crystals, our DFT code's and VASP's mean charges of an element differed by 0.01 e in the median, and by about 0.3 e at most, in perchlorates, where our DFT code's match a calculation with all the electrons."}, "notes": ["Sites are numbered by element in the order of the structure's list, and are given only where an element's atoms differ by 0.05 e or more.", "A Bader charge is not an oxidation state: in a salt it's usually smaller, and in an alloy it also counts how the atoms share the space.", "Our own script averages the atoms' charges, and gives any maximum of the density on a bond between two like atoms of a non-metal or metalloid to those atoms.", "The remaining notes are on the crystal's structure and ground state.", "In a wide-gap oxide of Ti, V, Nb, Ta, Mo or W, the gap in r²SCAN is typically 0 to 15% below the measured edge of absorption, by our tests."], "values": {"mean_charges_e": {"La": 2.18, "Mo": 2.75, "O": -1.18}, "charges_of_unlike_sites_e": {"O1": -1.35, "O2": -1.1}, "mean_basin_volumes_Å3": {"La": 18.5, "Mo": 9.9, "O": 14.7}}, "structure": {"origin_choice": 2, "cell": {"a": 5.799, "c": 32.122}, "sites": [["La", "16d", 0, 0.25, 0.0385], ["Mo", "8a", 0, 0.25, 0.375], ["O", "16e", 0.2441, 0, 0.25], ["O", "32g", 0.1667, 0.0816, 0.8398]], "relaxed_in": "r²SCAN", "starting_structure": "a calculated one from the Materials Project"}, "ground_state": {"method": "r²SCAN", "program": "our DFT code", "energy_above_hull_meV_per_atom": 0, "magnetic_order": "none"}, "run_times": {"this_property": ["Our DFT code, r²SCAN single point with Bader charges (36 atoms, 100 k-points): 29 s on 16 vCPUs (Intel Xeon)."]}}